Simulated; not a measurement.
{"formula": "La4Ni2Pd5", "space_group": "P2/m", "property": "Bader charges", "method": {"name": "r²SCAN, with Bader's analysis of the density", "program": "our DFT code", "known_error": "In our tests on over 100 crystals, our DFT code's and VASP's mean charges of an element differed by 0.01 e in the median, and by about 0.3 e at most, in perchlorates, where our DFT code's match a calculation with all the electrons."}, "notes": ["Sites are numbered by element in the order of the structure's list, and are given only where an element's atoms differ by 0.05 e or more.", "A Bader charge is not an oxidation state: in a salt it's usually smaller, and in an alloy it also counts how the atoms share the space.", "Our own script averages the atoms' charges, and gives any maximum of the density on a bond between two like atoms of a non-metal or metalloid to those atoms.", "Electrons between the atoms, as in an electride, count as an atom's unless the density has a maximum there."], "values": {"mean_charges_e": {"La": 1.47, "Ni": -0.69, "Pd": -0.9}, "charges_of_unlike_sites_e": {"Pd1": -0.77, "Pd2": -0.93, "Pd3": -0.94}, "mean_basin_volumes_Å3": {"La": 21.3, "Ni": 17.8, "Pd": 23.1}}, "structure": {"cell": {"a": 7.06, "b": 4.012, "c": 8.364, "beta": 93.09}, "sites": [["La", "2m", 0.2508, 0, 0.6075], ["La", "2m", 0.2689, 0, 0.1287], ["Ni", "2n", 0.4211, 0.5, 0.3747], ["Pd", "1b", 0, 0.5, 0], ["Pd", "2n", 0.0509, 0.5, 0.3336], ["Pd", "2n", 0.3554, 0.5, 0.8645]], "relaxed_in": "r²SCAN", "starting_structure": "a calculated one from the Alexandria database"}, "ground_state": {"method": "r²SCAN", "program": "our DFT code", "energy_above_hull_meV_per_atom": 46, "magnetic_order": "none"}, "run_times": {"this_property": ["Our DFT code, r²SCAN single point with Bader charges (11 atoms, 360 k-points): 24 s on 16 vCPUs (AMD EPYC)."]}}